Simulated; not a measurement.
{"formula": "Rb2CeTe3O12", "space_group": "R-3m", "property": "orbital make-up of the electronic states", "method": {"name": "r²SCAN, with Löwdin's projections of the states", "program": "our DFT code", "known_error": "In our tests on 61 crystals, our DFT code and VASP agreed within 0.05 eV on a centre and 1 point on a share nine times in ten, but another choice of orbitals often changes a share by 10 to 60% of itself, and typically moves a centre by 0.1 eV, or by 0.3 for an early metal's d and 0.7 for a metal's p."}, "notes": ["Our DFT code projects the states on free atoms' orbitals, made orthogonal by Löwdin's method, and our own script averages over energy, so counts and shares are approximate.", "A shell's centre is the mean energy of the middle 80% of its filled states, over all its element's atoms, and its marks are the means around their 10% and 90% points. Its count includes its share of the bonds, so a formally empty shell has one too.", "What a shell has below the lowest energy that is counted, as in the 2s bands of N, O and F, is left out, so its count can be short.", "Energies are from the valence-band top, and states are counted down to −12 eV, or −17 for Rb 4p and Te 5s. A shell may have gaps between its marks, so its centre is a mean and needn't be a level. Weight in a distant band can pull a mark far out, and the centre too.", "The shares of the highest filled and the lowest empty state are means over any states that are degenerate with them. Those within 0.3 eV can differ, since a flatter band nearby can outweigh that state.", "The rest of the states lies in shells that aren't named, such as most elements' outer s, or in no orbital, as between the atoms. Most metals' empty p shells aren't projected on, so their neighbours' counts and shares take in part of that weight.", "The d shell of Ce is wide enough to take in part of the neighbours' states, so its weight in the filled states can be too high.", "These states are calculated without spin–orbit coupling, which would split Ce 4f, Rb 4p and Te 5p.", "The remaining notes are on the crystal's structure and ground state.", "The gap in r²SCAN is typically 20 to 30% too narrow, by our tests."], "values": {"filled_shells": {"Rb 4p": {"electrons_per_atom": 6.0, "centre_eV": -8.91, "lower_mark_eV": -9.0, "upper_mark_eV": -8.8}, "Ce 5d": {"electrons_per_atom": 1.5, "centre_eV": -2.85, "lower_mark_eV": -6.2, "upper_mark_eV": -0.9}, "Ce 4f": {"electrons_per_atom": 0.9, "centre_eV": -1.21, "lower_mark_eV": -3.3, "upper_mark_eV": -0.4}, "Te 5s": {"electrons_per_atom": 0.7, "centre_eV": -9.61, "lower_mark_eV": -12.2, "upper_mark_eV": -6.0}, "Te 5p": {"electrons_per_atom": 1.2, "centre_eV": -5.54, "lower_mark_eV": -8.3, "upper_mark_eV": -3.2}, "O 2p": {"electrons_per_atom": 5.0, "centre_eV": -2.18, "lower_mark_eV": -5.9, "upper_mark_eV": -0.5}}, "shares_within_0.3_eV_of_the_valence_band_top_percent": {"O 2p": 94, "Ce 4f": 2, "Ce 5d": 1, "the rest": 3}, "shares_within_0.3_eV_of_the_conduction_band_bottom_percent": {"Ce 4f": 94, "O 2p": 3, "Te 5s": 2, "the rest": 1}, "shares_of_the_highest_filled_state_percent": {"O 2p": 95, "Ce 4f": 2, "the rest": 3}, "shares_of_the_lowest_empty_state_percent": {"Ce 4f": 67, "Te 5s": 14, "O 2p": 14, "the rest": 6}}, "structure": {"cell": {"a": 7.268, "c": 19.156}, "sites": [["Rb", "6c", 0, 0, 0.3865], ["Ce", "3a", 0, 0, 0], ["Te", "9d", 0.5, 0, 0.5], ["O", "18h", 0.1321, 0.8679, 0.1833], ["O", "18h", 0.1401, 0.8599, 0.9298]], "relaxed_in": "r²SCAN", "starting_structure": "a calculated one from the Alexandria database"}, "ground_state": {"method": "r²SCAN", "program": "our DFT code", "energy_above_hull_meV_per_atom": 0, "magnetic_order": "none"}, "notes_on_the_results": {"notes": ["The highest energy at which Rb 4p holds most of the states is −8.76 eV, with no empty range between that and the next filled states."]}, "run_times": {"this_property": ["Our DFT code, r²SCAN single point with density of states (18 atoms, 5×5×5 k-mesh, 10×10×10 k-mesh for the density of states): 19 s on 16 vCPUs (AMD EPYC)."]}}